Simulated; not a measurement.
{"formula": "Cs3SmSb2O6", "space_group": "P-3m1", "property": "effective masses", "method": {"name": "r²SCAN without spin–orbit coupling or phonons, as the bare bands' conductivity masses, averaged over each edge's carriers at 300 K", "program": "Our DFT code and BoltzTraP2 26.3.1", "known_error": "We have no test with 4f electrons in the core, and in our tests against HSE06 with spin–orbit coupling, r²SCAN's mean masses were 8% off for the electrons of 12 semiconductors and 13% off for the holes of nine, which were mostly too light."}, "notes": ["A carrier's mass is the harmonic mean over directions.", "The distance to the next band is the least at one k-point, among the states within 0.1 eV of the edge.", "Spin–orbit coupling on its heavy atoms can change the masses markedly.", "Real 4f levels, which are left out, can lie within the gap, and then take the place of a band edge.", "The remaining notes are on the crystal's structure and ground state.", "Sm is calculated as trivalent, with its 4f electrons held in the core, so their moment and levels are left out. Its PAW file is pslibrary's, regenerated with an added f projector that was set by agreement with VASP.", "Sm's empty 4f level may really lie below the conduction band, and narrow the gap.", "The gap in r²SCAN is usually too narrow, unless a real 4f level lies inside it.", "The ground state's values with spin–orbit coupling are our DFT code's without it, plus the changes that VASP finds in r²SCAN, since our DFT code can't add it with our PAW files that hold 4f electrons in the core."], "structure": {"cell": {"a": 6.317, "c": 7.914}, "sites": [["Cs", "1a", 0, 0, 0], ["Cs", "2d", "1/3", "2/3", 0.328], ["Sm", "1b", 0, 0, 0.5], ["Sb", "2d", "1/3", "2/3", 0.7842], ["O", "6i", 0.1757, 0.8243, 0.671]], "relaxed_in": "r²SCAN", "starting_structure": "a calculated one from the Alexandria database"}, "values": {"electron_mass_mₑ": 1.6, "electron_masses_by_direction_mₑ": {"in the ab plane": 1.2, "along c": 8.4}, "electron_density_of_states_mass_mₑ": 4.6, "effective_density_of_conduction_states_at_300_K_per_cm3": 2.5e+20, "conduction_bottom_at": "A", "distance_to_the_next_conduction_band_eV": 0.0, "hole_mass_mₑ": 1.3, "hole_masses_by_direction_mₑ": {"in the ab plane": 1.1, "along c": 1.8}, "hole_density_of_states_mass_mₑ": 1.2, "effective_density_of_valence_states_at_300_K_per_cm3": 3.4e+19, "valence_top_at": "Γ", "distance_to_the_next_valence_band_eV": 0.69}, "ground_state": {"method": "r²SCAN", "program": "our DFT code", "energy_above_hull_meV_per_atom": 0, "magnetic_order_without_4f_moments": "none"}, "notes_on_the_results": {"notes": ["Two bands meet at the conduction bottom, to within 5 meV."]}, "run_times": {"this_property": ["Our DFT code, r²SCAN single point with band energies (12 atoms, 36 k-points, bands at 31 k-points): 17 s on 4 vCPUs (Intel Xeon).", "Our DFT code, r²SCAN single point with band energies, 4 runs (12 atoms, 36 k-points): from 19 s (bands at 197 k-points) to 49 s (bands at 320 k-points) on 16 vCPUs (Intel Xeon), summing to 1.9 min.", "BoltzTraP2, band interpolation and Boltzmann transport (12 atoms, 4 bands, 459 irreducible k-points): 4 s on 4 vCPUs (AMD EPYC).", "Together these used 32 vCPU-minutes."]}}